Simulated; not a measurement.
{"material": "Al0.75Sc0.25N with Zr on 6.25% of the cation sites and compensating vacancies on 2.08% of the cation sites, stress-free", "wanted": "its permittivity, stiffness and piezoelectric constants", "series": ["Wurtzites with 3 Zr on cation sites and 1 cation vacancy, in a cell of 48 formula units, stress-free: the host changes", "Al0.75Sc0.25N with 3 X on cation sites and 1 cation vacancy, in a cell of 48 formula units, stress-free: the element X changes", "Al0.75Sc0.25N with 3n Zr on cation sites and n cation vacancies, in a cell of 48 formula units, stress-free: the number n changes"], "method": "Plane-wave PAW DFT in our DFT code, at 0 K, in a neutral periodic cell of 48 formula units, Al32Sc12Zr3N48, with a smooth cutoff centred at 570 eV (510 in HSE06). Structures were searched with the learned potential PET-MAD, and relaxed on the forces of r²SCAN+rVV10. The cations are in one fixed quasi-random arrangement. Vacancies and guest anions are on the lowest sites that a search of the stress-free phase found. The cell's a and c are relaxed, and it keeps its hexagonal shape. Values in r²SCAN, PBEsol, LDA and HSE06 are each relaxed again in that functional, on its own lattice. Gaps are between the last filled and the first empty level on four k-points that include Γ, after a search for lower electronic states. Optical permittivities and Born charges are by perturbation theory, on k-points that our DFT code refines. The ions' harmonic response, the stiffness and the Berry phases are by finite differences on the k-point (¼, ¼, ¼), and in HSE06 on those four points.", "definitions": "Permittivities are relative and at fixed strain, stiffnesses are at fixed field, and piezoelectric constants are the proper ones. All are those of one domain, with no part from moving walls, hopping defects or a change of phase. Axis 3 is c, from a cation to the anion that it bonds along c, and the tensors are averaged about it. d33f = e33/C33 and e31f = e31 − e33·C13/C33 are a clamped film's, kt² = e33²/(e33² + ε₀·ε33·C33), and the sound speed is the longitudinal one at open circuit. The effective polar frequency is that at which one vibration with all the Born charges' strength would give the ions' part of the permittivity. The shifts are means along axis 3, for a field or a strain along it, and linearity is tested only there. Coordinations are Hoppe's effective ones.", "known_errors": ["Mean errors of r²SCAN+rVV10 against measurements at room temperature, with marks that were set beforehand: undoped wurtzites' stiffness, 5% on 15 values (mark 10%); undoped wurtzites' piezoelectric constants, 17% on 6 values (mark 20%); undoped wurtzites' static permittivity, 8% on 5 values (mark 15%); AlScN's stiffness, 5% on 14 values (mark 10%) and 8% on 6 changes with doping (mark 50%); AlScN's piezoelectric constants e, 10% on 11 values (mark 20%) and 22% on 2 changes with doping (mark 50%); AlScN's piezoelectric constants d, 13% on 7 values (mark 30%); d33 in wurtzite alloys other than AlScN, 57% on 4 values (mark 30%), which misses; their gain in d33, 37% on 6 changes with doping (mark 50%); AlN alloys' coupling, 36% on 7 values (mark 30%) and 65% on 2 changes with doping (mark 50%), which misses; AlN alloys' sound speed, 6% on 5 values (mark 7%) and 20% on 3 changes with doping (mark 50%); AlN alloys' static permittivity, 19% on 8 values (mark 20%); wurtzites' optical permittivity, 12% on 11 values (mark 10%) and 37% on 5 changes with doping (mark 50%), which misses.", "For AlN and its alloys alone, the sizes were off by these amounts: static permittivity −35 to +15% (9 values); constants e −13 to +24% (14 values); constants d −22 to +28% (9 values); coupling −4 to +94% (7 values); stiffness −16 to +14% (19 values); optical permittivity −6 to −3% (3 values).", "Most alloys' measured values are films' or resonators', and laboratories differ by up to about half, so that error may not all be the method's. Strained films, GaN's piezoelectric constants and hosts other than AlN, GaN and ZnO weren't checked against measurements.", "Against denser k-meshes, in three alloys, the semilocal permittivities, stiffnesses and e33 moved by 0.2% at most, and the shears' e by under 2%.", "In 8 polar cells VASP, along our DFT code's patterns of shifts, differed on average by 12.6% in the ions' part of ε33, 1.2% in e33 and 0.3% in C33.", "In 12 nitride alloys, the standard deviation between two or three quasi-random arrangements was 0 to 8% in e33, 1 to 12% in d33f and 0 to 5% in ε33."], "phases": {"wurtzite": {"static_permittivity_33": {"r²SCAN+rVV10": 15.1, "r²SCAN": 15.19, "PBEsol": 16.32, "LDA": 15.94, "HSE06": 15.01}, "static_permittivity_11": {"r²SCAN+rVV10": 9.64, "r²SCAN": 9.68, "PBEsol": 10.22, "LDA": 10.03, "HSE06": 9.45}, "optical_permittivity_33": {"r²SCAN+rVV10": 5.32, "r²SCAN": 5.3, "PBEsol": 5.86, "LDA": 5.81, "HSE06": 5.05}, "optical_permittivity_11": {"r²SCAN+rVV10": 5.04, "r²SCAN": 5.02, "PBEsol": 5.49, "LDA": 5.44, "HSE06": 4.8}, "e33_C_per_m2": {"r²SCAN+rVV10": 2.69, "r²SCAN": 2.65, "PBEsol": 2.91, "LDA": 3.0, "HSE06": 2.75}, "e31_C_per_m2": {"r²SCAN+rVV10": -0.67, "r²SCAN": -0.64, "PBEsol": -0.71, "LDA": -0.75, "HSE06": -0.65}, "e15_C_per_m2": {"r²SCAN+rVV10": -0.22, "r²SCAN": -0.2, "PBEsol": -0.22, "LDA": -0.24, "HSE06": -0.21}, "d33_pm_per_V": {"r²SCAN+rVV10": 20.5, "r²SCAN": 19.8, "PBEsol": 27.5, "LDA": 28.0, "HSE06": 21.6}, "d31_pm_per_V": {"r²SCAN+rVV10": -7.1, "r²SCAN": -6.8, "PBEsol": -9.5, "LDA": -9.8, "HSE06": -7.4}, "d15_pm_per_V": {"r²SCAN+rVV10": -2.1, "r²SCAN": -1.9, "PBEsol": -2.2, "LDA": -2.3, "HSE06": -1.9}, "d33f_pm_per_V": {"r²SCAN+rVV10": 12.25, "r²SCAN": 12.06, "PBEsol": 15.07, "LDA": 14.96, "HSE06": 12.81}, "e31f_C_per_m2": {"r²SCAN+rVV10": -2.22, "r²SCAN": -2.13, "PBEsol": -2.6, "LDA": -2.75, "HSE06": -2.28}, "thickness_coupling_kt2_percent": {"r²SCAN+rVV10": 19.8, "r²SCAN": 19.2, "PBEsol": 23.3, "LDA": 24.1, "HSE06": 21.0}, "C33_GPa": {"r²SCAN+rVV10": 220, "r²SCAN": 219, "PBEsol": 193, "LDA": 201, "HSE06": 215}, "C11_GPa": {"r²SCAN+rVV10": 303, "r²SCAN": 302, "PBEsol": 286, "LDA": 300, "HSE06": 306}, "C12_GPa": {"r²SCAN+rVV10": 154, "r²SCAN": 150, "PBEsol": 150, "LDA": 160, "HSE06": 152}, "C13_GPa": {"r²SCAN+rVV10": 127, "r²SCAN": 124, "PBEsol": 126, "LDA": 134, "HSE06": 127}, "C44_GPa": {"r²SCAN+rVV10": 106, "r²SCAN": 105, "PBEsol": 100, "LDA": 104, "HSE06": 108}, "sound_speed_along_c_km_per_s": {"r²SCAN+rVV10": 8.79, "r²SCAN": 8.77, "PBEsol": 8.42, "LDA": 8.53, "HSE06": 8.76}, "gap_eV": {"r²SCAN+rVV10": 2.78, "r²SCAN": 2.79, "PBEsol": 2.4, "LDA": 2.37, "HSE06": 3.66}, "lattice_constants_A": {"r²SCAN+rVV10": [3.276, 4.933], "r²SCAN": [3.279, 4.949], "PBEsol": [3.284, 4.908], "LDA": [3.26, 4.858], "HSE06": [3.278, 4.927]}, "what_explains_them_in_r²SCAN+rVV10": {"c_over_a": 1.506, "mean_u": 0.4037, "least_and_most_buckling_of_a_column_A": [0.06, 0.59], "volume_per_cation_site_A3": 22.92, "density_g_per_cm3": 3.545, "by_element": {"Al": {"coordination": 4.0, "bond_A": 1.902, "bader_charge_e": 2.5, "born_charge_11_33_e": [2.65, 2.76], "shift_against_N_pm_per_MV_per_cm": 0.3, "shift_against_N_pm_per_percent_of_strain": 1.16}, "Sc": {"coordination": 4.0, "bond_A": 2.086, "bader_charge_e": 1.89, "born_charge_11_33_e": [3.01, 3.37], "shift_against_N_pm_per_MV_per_cm": 0.57, "shift_against_N_pm_per_percent_of_strain": 2.3}, "Zr": {"coordination": 4.5, "bond_A": 2.104, "bader_charge_e": 2.32, "born_charge_11_33_e": [3.87, 4.64], "shift_against_N_pm_per_MV_per_cm": 0.62, "shift_against_N_pm_per_percent_of_strain": 1.53}, "N": {"coordination": 3.7, "bond_A": 1.943, "bader_charge_e": -2.28, "born_charge_11_33_e": [-2.76, -2.97]}}, "largest_shear_stress_that_the_held_shape_leaves_GPa": 0.5, "vacancies'_and_guest_anions'_sites": [{"what": "cation vacancy", "bonded_sites": ["N", "N", "N", "N"], "nearest_dopant_A": 3.1}], "effective_polar_frequency_11_33_per_cm": [607, 447], "ions'_part_of_the_permittivity_33": {"linear": 9.77, "between fields of ±1 MV/cm": 9.76}, "with_the_ions_clamped": {"e33_C_per_m2": -0.43, "C33_GPa": 375}, "ions'_part_of_e33_C_per_m2": {"linear": 3.12, "between strains of ±0.5%": 3.13}}}}, "changes": {"from": "AlN with Sc on 25% of the cation sites, stress-free", "the wurtzite phase's static permittivity along c": {"r²SCAN+rVV10": 3.13, "r²SCAN": 3.21, "PBEsol": 3.52, "LDA": 3.36, "HSE06": 3.15, "methods_agree_on_the_sign": "yes"}, "the wurtzite phase's e33, in C/m²": {"r²SCAN+rVV10": 0.44, "r²SCAN": 0.48, "PBEsol": 0.55, "LDA": 0.51, "HSE06": 0.48, "methods_agree_on_the_sign": "yes"}, "the wurtzite phase's d33 with its plane clamped, in pm/V": {"r²SCAN+rVV10": 3.19, "r²SCAN": 3.4, "PBEsol": 4.52, "LDA": 4.12, "HSE06": 3.61, "methods_agree_on_the_sign": "yes"}, "the wurtzite phase's thickness coupling kt², in %": {"r²SCAN+rVV10": 3.7, "r²SCAN": 4.2, "PBEsol": 5.3, "LDA": 4.6, "HSE06": 4.4, "methods_agree_on_the_sign": "yes"}, "the wurtzite phase's C33, in GPa": {"r²SCAN+rVV10": -28, "r²SCAN": -32, "PBEsol": -31, "LDA": -29, "HSE06": -31, "methods_agree_on_the_sign": "yes"}}, "r²SCAN+rVV10_structure_of_the_wurtzite_phase": {"cell_A": [[9.827, 0.0, 0.0], [0.0, 11.347, 0.0], [0.0, 0.0, 9.866]], "fractional_positions": {"Al": "0.9996 0.0042 0.0049; 0.1610 0.2508 0.0031; 0.0001 0.1624 0.2535; 0.1644 0.4057 0.2498; 0.9965 0.9996 0.5049; 0.1524 0.2531 0.5029; 0.9970 0.1628 0.7567; 0.1647 0.4176 0.7562; 0.0006 0.4909 0.0002; 0.1576 0.9228 0.2580; 0.0069 0.4985 0.5041; 0.1598 0.7545 0.5144; 0.9922 0.6689 0.7558; 0.1606 0.9222 0.7522; 0.3298 0.1719 0.2662; 0.5020 0.4065 0.2694; 0.5075 0.2417 0.5000; 0.3320 0.4953 0.0086; 0.4999 0.7567 0.0022; 0.5067 0.9235 0.2610; 0.5119 0.7576 0.5057; 0.5009 0.9158 0.7492; 0.8394 0.2444 0.0060; 0.6670 0.1606 0.2569; 0.6734 0.9975 0.5083; 0.8380 0.2333 0.5033; 0.6728 0.1572 0.7527; 0.8353 0.7582 0.0004; 0.8335 0.9253 0.2591; 0.8309 0.7552 0.5072; 0.6742 0.6827 0.7519; 0.8422 0.9178 0.7512", "Sc": "0.1624 0.7523 0.9788; 0.3281 0.0042 0.0064; 0.4986 0.2519 0.9968; 0.3295 0.9932 0.4861; 0.3259 0.1677 0.7314; 0.5065 0.4183 0.7096; 0.3357 0.6743 0.2432; 0.3288 0.4986 0.4807; 0.3382 0.6666 0.7398; 0.6721 0.9953 0.9925; 0.8259 0.4079 0.2723; 0.6634 0.6700 0.2537", "Zr": "0.0001 0.6687 0.2448; 0.8384 0.4122 0.7127; 0.6688 0.5035 0.9755", "N": "0.9984 0.0023 0.1977; 0.1644 0.2444 0.1979; 0.0017 0.1585 0.4447; 0.1508 0.4089 0.4379; 0.0015 0.0030 0.6963; 0.1403 0.2605 0.6946; 0.0005 0.1658 0.9500; 0.1665 0.4168 0.9509; 0.0059 0.4905 0.1931; 0.1637 0.7670 0.1910; 0.0005 0.6654 0.4564; 0.1440 0.9080 0.4475; 0.0150 0.5125 0.6975; 0.1510 0.7575 0.7136; 0.9810 0.6544 0.9529; 0.1543 0.9282 0.9422; 0.3303 0.0043 0.2292; 0.4995 0.2427 0.2135; 0.3254 0.1774 0.4631; 0.4974 0.4001 0.4607; 0.3307 0.9855 0.6999; 0.5175 0.2359 0.6946; 0.3183 0.1751 0.9430; 0.4868 0.4229 0.9371; 0.3330 0.4852 0.2092; 0.4990 0.7709 0.1920; 0.3326 0.6894 0.4635; 0.5170 0.9181 0.4510; 0.3182 0.4933 0.6905; 0.5156 0.7577 0.6971; 0.3453 0.6590 0.9623; 0.4935 0.9111 0.9396; 0.6683 0.0009 0.2044; 0.8329 0.2350 0.1999; 0.6715 0.1588 0.4491; 0.8558 0.3987 0.4838; 0.6714 0.9941 0.7056; 0.8331 0.2257 0.6941; 0.6803 0.1709 0.9432; 0.8492 0.4022 0.9449; 0.6532 0.4894 0.1940; 0.8365 0.7680 0.1921; 0.6717 0.6893 0.4511; 0.8365 0.9197 0.4520; 0.6779 0.5190 0.7456; 0.8389 0.7559 0.6997; 0.6685 0.6900 0.9525; 0.8530 0.9134 0.9416"}}, "run_times": ["one phase's search with PET-MAD, and its r²SCAN+rVV10 relaxations in our DFT code, 2 runs (95 atoms): 313 to 456 s each on 8 vCPUs (AMD EPYC).", "r²SCAN+rVV10 relaxations and responses to fields and strains, for 1 phase, in our DFT code (95 atoms): 743 s on 16 vCPUs (AMD EPYC).", "the phases relaxed again in r²SCAN, in our DFT code, with steps from PET-MAD (95 atoms): 66 s on 8 vCPUs (AMD EPYC).", "r²SCAN relaxations and responses to fields and strains, for 1 phase, in our DFT code (95 atoms): 572 s on 16 vCPUs (AMD EPYC).", "the phases relaxed again in PBEsol, in our DFT code, with steps from PET-MAD (95 atoms): 55 s on 8 vCPUs (AMD EPYC).", "PBEsol relaxations and responses to fields and strains, for 1 phase, in our DFT code (95 atoms): 363 s on 16 vCPUs (AMD EPYC).", "the phases relaxed again in LDA, in our DFT code, with steps from PET-MAD (95 atoms): 63 s on 8 vCPUs (AMD EPYC).", "LDA relaxations and responses to fields and strains, for 1 phase, in our DFT code (95 atoms): 305 s on 16 vCPUs (AMD EPYC).", "HSE06 relaxations and responses to fields and strains, for 1 phase, in our DFT code (95 atoms): 141 s on one H200."]}